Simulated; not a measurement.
{"formula": "Sc4BBi2", "space_group": "I4/mmm", "property": "optical response and colour of a metal", "method": {"name": "r²SCAN", "program": "dft", "known_error": "In our tests on 21 metals, its reflectance near 633 nm missed the measured one by 4 percentage points in the median, but by 19 to 28 in copper, TiN and AuAl₂, and in an earlier test by 38 in VN."}, "notes": ["The spectrum is that of independent particles, without local fields or spin–orbit coupling. The free electrons' damping isn't calculated, but taken as 0.1 eV. The transitions between bands are smeared by 0.1 eV, and their lifetimes, which would smooth peaks and dips, are left out.", "A reflectance is a flat surface's at normal incidence, and the colour is that of its mirror reflection in daylight. They and ε are means over polarisations. The film is free-standing and has that mean ε, and the sunlight is AM1.5G. The sphere is far smaller than the wavelength, and a value for a range is a mean over photon energy. The dip is the lowest clear local minimum from 390 to 750 nm, and its place is only rough.", "The lowest plasmon is taken as the first energy at which ε₁ rises through zero with an ε₂ under 2, or under 5 if that zero is sharp. The strongest peak of energy loss can lie far higher. Over 8 eV ε₁ often grazes zero, so the plasmon can be many eV wide, and another zero could have counted. Its energy hasn't been tested against measurement."], "structure": {"cell": {"a": 4.607, "c": 15.099}, "sites": [["Sc", "4c", 0, 0.5, 0], ["Sc", "4e", 0, 0, 0.154], ["B", "2a", 0, 0, 0], ["Bi", "4e", 0, 0, 0.3551]], "relaxed_in": "r²SCAN", "starting_structure": "a calculated one from the Alexandria database"}, "values": {"unscreened_plasma_energy_of_free_electrons_eV": 2.2, "least_unscreened_plasma_energy_over_polarisations_eV": 2.0, "polarisation_of_plasmon_and_onset": "across c", "lowest_plasmon_eV": 14.65, "interband_onset_eV": null, "reflectance_percent": {"450 nm": 42, "550 nm": 39, "633 nm": 42, "650 nm": 43}, "permittivity_at_633_nm": {"ε1": 5.5, "ε2": 13}, "dip_in_reflectance": {"wavelength_nm": 540, "reflectance_percent": 39}, "interband_ε2": {"0.5 eV": 17, "0.75 eV": 17, "1 eV": 23, "1.25 eV": 17, "1.5 eV": 15, "2 eV": 13, "3 eV": 16, "5 eV": 8.7}, "colour_CIELAB": {"L*": 69, "a*": 3, "b*": -3, "C*": 5}, "sunlight_absorbed_by_an_opaque_piece_percent": 55, "daylight_through_a_10_nm_film_percent": 34, "width_of_hyperbolic_range_eV": 0.0, "absorption_of_a_small_sphere_in_water_um2_per_um3": {"400 to 700 nm": 12, "700 to 1350 nm": 5.7}, "mean_interband_ε2_from_800_to_2500_nm": 18}, "ground_state": {"method": "r²SCAN", "program": "dft", "energy_above_hull_meV_per_atom": 7, "magnetic_order": "none"}, "notes_on_the_results": {"notes": ["The free electrons' plasma energy is 2.20 eV (2.3 across c and 2.0 along c). The plasmon is given for light polarised across c, where the crystal conducts best. That polarisation's ε₁ first rises through zero at 0.51 eV, but with an ε₂ of 25 that is too damped to count as a plasmon. The lowest zero that is sharp, or has little loss, is the plasmon at 14.65 eV.", "Up to 8 eV, the mean ε₂ of the transitions between bands has local peaks of 23 at 1.0 eV and 16 at 3.0 eV. For light polarised across c, the ε₂ of the transitions between bands is already over 1 at 0.3 eV, the lowest energy that is looked at, so no onset is given. A clear window, in which it stays under 1 just above the plasmon, is looked for only where the plasmon lies under 5 eV.", "At 633 nm, depending on the polarisation, it reflects 40% across c and 45% along c, a contrast of 5 points.", "The absorption of a small sphere of it in water has no strong, clear peak between 0.5 and 5 eV, but rises to 58 μm² per μm³ by 5 eV. The sphere's plasmon needs ε₁ near −3.5 and a small ε₂.", "From 4.40 eV to 4.50 eV, ε₁ is negative for one polarisation and positive for another. But to count as hyperbolic it has to be larger in size than ε₂ in both, and no such range is 0.05 eV wide. Within that stretch it comes nearest at 4.44 eV, where ε is −0.93 + 14i across c and 0.65 + 12i along c."]}, "run_times": {"this_property": ["r²SCAN single point with independent-particle optics (7 atoms, 400 k-points, 200-point k-mesh for the optics, 107 bands, k·p interpolation between the k-points): 45 s on 4 vCPUs (AMD EPYC)."]}}